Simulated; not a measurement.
{"material": "amorphous Sn₄₈Zn₃₄W₁₈ oxide", "family": "amorphous oxide semiconductors", "design": {"base": "Sn", "second": "W", "second_percent": 18, "third": "Zn", "third_percent": 34, "fourth": null, "fourth_percent": 0}, "nominal_atomic_percent": {"O": 64.79, "Sn": 16.9, "W": 6.34, "Zn": 11.97}, "method": "One cell of this glass, which learned potentials quenched from the melt and DFT then relaxed. One cell's values scatter about the glass's. Springs kept the hot anions from pairing. So fast a quench leaves more disorder than a real glass has, and the composition may really crystallise or unmix. VASP then calculated the cells in r²SCAN+rVV10 at one k-point, without spin. A cell counts as relaxed if no force is over 0.15 eV/Å. A learned potential proposes how the ions follow a strain or a field, and directions in which it slides are pinned. That can leave one cell's modulus a fifth too high. The moduli are Voigt's averages, an upper bound. Neighbours are counted within 1.32 times the cation's usual distance to its three nearest anions, and their means are over the cations. The mean bond length averages each kind of bond's median. The formation energy is from the elements' crystals and molecules, whose runs had their own cutoff and k-meshes, with no correction. The electrons' responses are plain r²SCAN's. The spectrum is of independent electrons on a finer mesh, with the empty bands raised by HSE06's shift. Tauc's line is fitted where α is 30,000 to 200,000 per cm, and no gap is given where it ends well below the cells' lowest transitions. The index is at 633 nm, from ε∞ in a finite field, with that spectrum's dispersion.", "check_against_measurements": {"summary": "Against measurements on dense films and bulk glasses of oxides and oxynitrides, this method's mean error, and its root-mean-square error in a change, were: density 1% low and 5% (45 cases); Young's modulus 18% low and 21% (29 cases); index 1% high and 3% (34 cases); dielectric constant κ 3% low and 37% (76 cases); Tauc gap 13% low and 23% (31 cases, and 1 with no value). Over amorphous materials of all sorts, they were 1% high and 2% for 50 bond lengths, and 1% high and 13% for 53 coordination numbers. No formation energy or thermal conductivity was compared.", "properties": {"density": {"bar": "met", "least_change_taken_as_resolved": "12%"}, "Young's modulus": {"bar": "missed, with an error in a change of 21% (23% among films), against a bar of 11% and 64% for predicting no change", "least_change_taken_as_resolved": "26%"}, "refractive index": {"bar": "missed, with an error in a change of 4.1% among films, against a bar of 3.5% and 19% for predicting no change", "least_change_taken_as_resolved": "7%"}, "dielectric constant κ": {"bar": "missed, with an error in a change of 37% (45% among films), against a bar of 15% and 90% for predicting no change", "least_change_taken_as_resolved": "57%"}, "mean bond length": {"bar": "missed, with an error in a change of 2.7% among films, against a bar of 2% and 22% for predicting no change", "least_change_taken_as_resolved": "4%"}, "mean coordination number": {"bar": "missed, with an error in a change of 13% (15% among films), against a bar of 10% and 69% for predicting no change", "least_change_taken_as_resolved": "17%"}}}, "atoms_in_the_cell": {"O": 64, "Sn": 17, "W": 6, "Zn": 12}, "density_g_per_cm3": 6.685, "youngs_modulus_gpa": 117.456, "mean_coordination": 5.429, "mean_bond_length_angstrom": 2.021, "formation_energy_ev_per_atom": -1.817, "bulk_modulus_gpa": 104.947, "shear_modulus_gpa": 44.712, "failures": [], "structure_from_the_learned_potential": {"cubic_cell_side_angstrom": 10.725, "positions_angstrom": {"O": [[3.184, 10.189, 10.54], [3.641, 6.818, 8.397], [7.457, 3.934, 4.589], [7.572, 1.462, 0.886], [9.467, 9.739, 0.268], [4.887, 8.892, 3.106], [7.091, 6.642, 3.78], [3.087, 4.384, 7.574], [7.374, 7.137, 1.033], [2.654, 0.588, 7.238], [4.83, 6.157, 2.294], [7.423, 9.676, 4.257], [8.399, 0.973, 6.241], [9.687, 8.409, 2.974], [1.52, 5.271, 0.172], [6.43, 9.387, 0.488], [5.952, 1.489, 8.966], [8.629, 5.801, 6.947], [10.493, 9.013, 6.687], [9.737, 5.197, 3.047], [4.688, 4.849, 4.985], [1.153, 3.118, 8.877], [2.406, 5.994, 5.51], [5.68, 5.111, 7.583], [10.416, 6.842, 5.15], [9.426, 7.625, 9.027], [9.881, 3.466, 7.296], [6.024, 10.451, 6.413], [10.158, 6.913, 0.986], [4.87, 3.61, 2.347], [2.601, 0.516, 2.148], [1.313, 8.141, 10.413], [5.64, 1.417, 4.398], [7.31, 3.748, 9.939], [7.497, 3.186, 7.525], [1.97, 9.054, 7.919], [10.46, 2.705, 4.238], [1.746, 8.431, 2.669], [7.402, 4.209, 2.001], [0.134, 0.538, 7.465], [4.844, 4.475, 10.529], [8.223, 1.354, 3.638], [1.03, 1.184, 0.077], [2.066, 5.551, 2.867], [10.619, 0.142, 2.293], [5.312, 7.62, 6.133], [10.09, 2.861, 1.513], [6.601, 7.368, 9.08], [7.647, 9.873, 8.76], [8.179, 8.32, 6.616], [2.616, 0.246, 4.773], [4.377, 2.311, 6.816], [4.778, 1.511, 0.676], [0.484, 6.489, 7.766], [1.986, 8.698, 5.33], [2.619, 2.728, 3.755], [3.315, 1.813, 9.242], [4.732, 9.429, 8.497], [9.3, 1.854, 9.486], [2.572, 3.042, 0.945], [1.491, 2.619, 6.198], [4.103, 7.352, 0.134], [0.127, 0.221, 4.949], [9.796, 4.749, 9.698]], "Sn": [[0.222, 6.483, 9.772], [0.256, 8.841, 1.356], [5.995, 4.877, 3.471], [5.438, 7.928, 1.458], [3.147, 8.453, 9.455], [6.399, 8.634, 7.53], [9.602, 1.066, 0.658], [10.256, 1.942, 6.126], [6.17, 3.084, 0.775], [4.112, 5.992, 6.633], [4.652, 0.572, 7.816], [3.493, 4.867, 1.28], [1.454, 7.137, 4.208], [8.859, 3.338, 3.159], [8.646, 6.767, 2.524], [1.246, 1.307, 3.522], [7.961, 8.421, 10.183]], "W": [[9.747, 7.169, 6.847], [7.109, 0.596, 4.928], [2.923, 1.182, 0.384], [8.798, 3.447, 8.826], [2.435, 2.752, 7.75], [1.445, 10.016, 6.509]], "Zn": [[3.207, 9.737, 3.36], [5.664, 3.292, 8.276], [7.19, 4.697, 6.336], [0.798, 3.328, 0.024], [2.746, 4.423, 4.443], [5.244, 6.032, 9.413], [9.472, 10.1, 3.846], [6.37, 0.375, 10.448], [9.164, 10.217, 7.647], [0.455, 5.255, 1.819], [3.841, 1.821, 4.956], [6.064, 8.165, 4.47]]}}, "structure_relaxed_by_dft": {"cubic_cell_side_angstrom": 10.698, "positions_angstrom": {"O": [[3.191, 10.154, 10.513], [3.637, 6.817, 8.37], [7.438, 3.918, 4.575], [7.562, 1.463, 0.892], [9.438, 9.704, 0.26], [4.882, 8.863, 3.105], [7.071, 6.616, 3.772], [3.094, 4.378, 7.627], [7.355, 7.118, 1.026], [2.65, 0.607, 7.226], [4.815, 6.127, 2.285], [7.436, 9.656, 4.219], [8.41, 0.96, 6.204], [9.663, 8.348, 2.959], [1.556, 5.27, 0.165], [6.404, 9.367, 0.494], [5.929, 1.503, 8.948], [8.617, 5.772, 6.987], [10.451, 9.022, 6.653], [9.739, 5.174, 3.06], [4.631, 4.819, 4.969], [1.103, 3.08, 8.846], [2.359, 5.958, 5.548], [5.68, 5.125, 7.552], [10.363, 6.831, 5.143], [9.402, 7.614, 8.995], [9.866, 3.487, 7.248], [6.015, 10.443, 6.379], [10.127, 6.883, 0.968], [4.876, 3.574, 2.341], [2.59, 0.481, 2.14], [1.301, 8.14, 10.382], [5.617, 1.422, 4.374], [7.309, 3.77, 9.912], [7.482, 3.157, 7.492], [1.968, 9.024, 7.89], [10.441, 2.692, 4.209], [1.734, 8.388, 2.675], [7.396, 4.236, 1.988], [0.163, 0.565, 7.448], [4.823, 4.461, 10.504], [8.188, 1.392, 3.606], [1.009, 1.153, 0.076], [2.072, 5.528, 2.88], [10.57, 0.121, 2.3], [5.273, 7.619, 6.112], [10.068, 2.856, 1.489], [6.579, 7.358, 9.057], [7.618, 9.864, 8.74], [8.134, 8.283, 6.58], [2.62, 0.25, 4.777], [4.368, 2.337, 6.797], [4.771, 1.505, 0.687], [0.5, 6.506, 7.749], [2.006, 8.662, 5.311], [2.603, 2.718, 3.706], [3.304, 1.823, 9.237], [4.711, 9.427, 8.469], [9.249, 1.83, 9.434], [2.546, 3.019, 0.961], [1.512, 2.666, 6.158], [4.085, 7.337, 0.139], [0.153, 0.215, 4.936], [9.807, 4.726, 9.681]], "Sn": [[0.229, 6.465, 9.747], [0.256, 8.822, 1.36], [5.961, 4.854, 3.478], [5.424, 7.9, 1.459], [3.139, 8.435, 9.433], [6.369, 8.625, 7.508], [9.587, 1.053, 0.644], [10.256, 1.96, 6.099], [6.169, 3.087, 0.759], [4.095, 5.974, 6.614], [4.656, 0.587, 7.766], [3.475, 4.838, 1.293], [1.437, 7.095, 4.218], [8.841, 3.333, 3.136], [8.618, 6.707, 2.506], [1.241, 1.286, 3.49], [7.936, 8.407, 10.156]], "W": [[9.706, 7.169, 6.85], [7.102, 0.612, 4.884], [2.925, 1.172, 0.384], [8.778, 3.444, 8.783], [2.425, 2.746, 7.748], [1.456, 9.994, 6.487]], "Zn": [[3.198, 9.686, 3.376], [5.643, 3.306, 8.239], [7.186, 4.693, 6.317], [0.791, 3.32, 0.017], [2.643, 4.369, 4.506], [5.229, 6.016, 9.398], [9.489, 9.96, 3.941], [6.35, 0.374, 10.418], [9.145, 10.259, 7.654], [0.473, 5.248, 1.808], [3.839, 1.847, 4.925], [6.081, 8.158, 4.471]]}}, "run_times": ["melt and quench on the learned potential PET-MAD-S 1.6 (with VASP's single points, to correct its pressure), 6 runs (99 to 103 atoms): 2,482 to 4,704 s each on 16 vCPUs (AMD EPYC, Intel Xeon).", "r²SCAN+rVV10 relaxation in VASP, 6 runs (99 to 103 atoms): 1,110 to 4,622 s each on 16 vCPUs (AMD EPYC, Intel Xeon).", "r²SCAN response to a field in VASP, 4 runs (99 to 103 atoms): 3,238 to 3,873 s each on 16 vCPUs (AMD EPYC).", "r²SCAN+rVV10 force constants in VASP, 4 runs (99 to 103 atoms): 1,285 to 2,266 s each on 16 vCPUs (AMD EPYC).", "r²SCAN+rVV10 elastic constants in VASP, 6 runs (99 to 103 atoms): 2,692 to 4,790 s each on 16 vCPUs (AMD EPYC, Intel Xeon).", "HSE06 levels in VASP, 4 runs (99 to 103 atoms): 248 to 415 s each on 16 vCPUs (AMD EPYC, Intel Xeon).", "r²SCAN optical spectrum in VASP, 4 runs (99 to 103 atoms): 1,402 to 2,111 s each on 16 vCPUs (AMD EPYC, Intel Xeon)."]}